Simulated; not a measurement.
{"formula": "Ti3Mn2Pt", "space_group": "P4/mmm", "property": "orbital make-up of the electronic states", "method": {"name": "r²SCAN, with Löwdin's projections of the states", "program": "our DFT code", "known_error": "In our tests on 61 crystals, our DFT code and VASP agreed within 0.05 eV on a centre and 1 point on a share nine times in ten, but another choice of orbitals often changes a share by 10 to 60% of itself, and typically moves a centre by 0.1 eV, or by 0.3 for an early metal's d and 0.7 for a metal's p."}, "notes": ["Our DFT code projects the states on free atoms' orbitals, made orthogonal by Löwdin's method, and our own script averages over energy, so counts and shares are approximate.", "A shell's centre is the mean energy of the middle 80% of its filled states, over all its element's atoms, and its marks are the means around their 10% and 90% points. Its count includes its share of the bonds, so a formally empty shell has one too.", "Energies are from the Fermi level, and states are counted down to −12 eV, or −17 for Ti 3d. A shell may have gaps between its marks, so its centre is a mean and needn't be a level. Weight in a distant band can pull a mark far out, and the centre too.", "Densities of states are of both spins, and are converged to about 5%, except beside narrow peaks and in dips. Those at the Fermi level are averaged over about 0.1 eV, so beside a steep edge they take in its tail.", "The rest of the states lies in shells that aren't named, such as most elements' outer s, or in no orbital, as between the atoms. Most metals' empty p shells aren't projected on, so their neighbours' counts and shares take in part of that weight.", "These states are calculated without spin–orbit coupling, which would split Pt 5d."], "values": {"filled_shells": {"Ti 3d": {"electrons_per_atom": 2.9, "centre_eV": -1.98, "lower_mark_eV": -4.4, "upper_mark_eV": -0.7}, "Mn 3d": {"electrons_per_atom": 6.0, "centre_eV": -1.36, "lower_mark_eV": -2.7, "upper_mark_eV": -0.5}, "Pt 5d": {"electrons_per_atom": 8.9, "centre_eV": -4.35, "lower_mark_eV": -5.6, "upper_mark_eV": -2.3}}, "states_at_the_fermi_level_per_eV_per_atom": 0.27, "mean_states_per_eV_per_atom_in_ranges_from_the_fermi_level": {"−1.5 to 0 eV": 1.39, "−0.3 to 0 eV": 0.47, "0 to 0.3 eV": 0.25, "0 to 1.5 eV": 0.67}, "shares_at_the_fermi_level_percent": {"Ti 3d": 34, "Mn 3d": 29, "Pt 5d": 10, "the rest": 27}, "states_at_the_fermi_level_per_eV_per_atom_of_its_element": {"Ti 3d": 0.18, "Mn 3d": 0.24, "Pt 5d": 0.17}}, "structure": {"cell": {"a": 3.022, "c": 9.089}, "sites": [["Ti", "1a", 0, 0, 0], ["Ti", "2g", 0, 0, 0.3136], ["Mn", "2h", 0.5, 0.5, 0.1673], ["Pt", "1d", 0.5, 0.5, 0.5]], "relaxed_in": "r²SCAN", "starting_structure": "a calculated one from the Open Quantum Materials Database"}, "ground_state": {"method": "r²SCAN", "program": "our DFT code", "energy_above_hull_meV_per_atom": 6, "magnetic_order": "none"}, "notes_on_the_results": {"notes": ["Within 1.5 eV of the Fermi level the density of states, per eV and atom and averaged over about 0.1 eV, is highest (1.99) at −1.25 eV. It stays above half of that from −1.93 to −0.33 eV, which reaches beyond those 1.5 eV. Within 1.5 eV of the Fermi level it is lowest (0.24) at +0.05 eV."]}, "run_times": {"this_property": ["Our DFT code, r²SCAN single point with density of states (6 atoms, 576 k-points, 3,872-point k-mesh for the density of states): 41 s on 4 vCPUs (AMD EPYC)."]}}